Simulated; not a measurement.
{"material": "amorphous Si₅₆Mg₄₄ oxide", "family": "silicate glasses and oxynitrides", "design": {"base": "Si", "second": "Mg", "second_percent": 44, "third": null, "third_percent": 0, "fourth": null, "fourth_percent": 0, "nitrogen": 0}, "nominal_atomic_percent": {"Mg": 17.19, "O": 60.94, "Si": 21.88}, "method": "One cell of this glass, which learned potentials quenched from the melt and DFT then relaxed. One cell's values scatter about the glass's. Springs kept the hot anions from pairing. So fast a quench leaves more disorder than a real glass has, and the composition may really crystallise or unmix. VASP then calculated the cells in r²SCAN+rVV10 at one k-point, without spin. A cell counts as relaxed if no force is over 0.15 eV/Å. A learned potential proposes how the ions follow a strain or a field, and directions in which it slides are pinned. That can leave one cell's modulus a fifth too high. The moduli are Voigt's averages, an upper bound. Neighbours are counted within 1.32 times the cation's usual distance to its three nearest anions, and their means are over the cations. The mean bond length averages each kind of bond's median. The formation energy is from the elements' crystals and molecules, whose runs had their own cutoff and k-meshes, with no correction. The electrons' responses are plain r²SCAN's. The spectrum is of independent electrons on a finer mesh, with the empty bands raised by HSE06's shift. Tauc's line is fitted where α is 30,000 to 200,000 per cm, and no gap is given where it ends well below the cells' lowest transitions. The index is at 633 nm, from ε∞ in a finite field, with that spectrum's dispersion.", "check_against_measurements": {"summary": "Against measurements on dense films and bulk glasses of oxides and oxynitrides, this method's mean error, and its root-mean-square error in a change, were: density 1% low and 5% (45 cases); Young's modulus 18% low and 21% (29 cases); index 1% high and 3% (34 cases); dielectric constant κ 3% low and 37% (76 cases); Tauc gap 13% low and 23% (31 cases, and 1 with no value). Over amorphous materials of all sorts, they were 1% high and 2% for 50 bond lengths, and 1% high and 13% for 53 coordination numbers. No formation energy or thermal conductivity was compared.", "properties": {"density": {"bar": "met", "least_change_taken_as_resolved": "12%"}, "Young's modulus": {"bar": "missed, with an error in a change of 21% (23% among films), against a bar of 11% and 64% for predicting no change", "least_change_taken_as_resolved": "26%"}, "refractive index": {"bar": "missed, with an error in a change of 4.1% among films, against a bar of 3.5% and 19% for predicting no change", "least_change_taken_as_resolved": "7%"}, "dielectric constant κ": {"bar": "missed, with an error in a change of 37% (45% among films), against a bar of 15% and 90% for predicting no change", "least_change_taken_as_resolved": "57%"}, "Tauc gap": {"bar": "missed, with an error in a change of 23%, against a bar of 9% and 39% for predicting no change", "least_change_taken_as_resolved": "26%"}, "mean bond length": {"bar": "missed, with an error in a change of 2.7% among films, against a bar of 2% and 22% for predicting no change", "least_change_taken_as_resolved": "4%"}, "mean coordination number": {"bar": "missed, with an error in a change of 13% (15% among films), against a bar of 10% and 69% for predicting no change", "least_change_taken_as_resolved": "17%"}}}, "atoms_in_the_cell": {"Mg": 17, "O": 61, "Si": 22}, "density_g_per_cm3": 2.718, "youngs_modulus_gpa": 85.095, "mean_coordination": 4.385, "mean_bond_length_angstrom": 1.824, "formation_energy_ev_per_atom": -2.984, "bulk_modulus_gpa": 72.426, "shear_modulus_gpa": 32.624, "failures": [], "structure_from_the_learned_potential": {"cubic_cell_side_angstrom": 10.732, "positions_angstrom": {"Mg": [[0.03, 0.574, 9.705], [6.434, 3.659, 2.813], [5.851, 4.46, 5.721], [2.59, 10.035, 1.39], [9.968, 4.632, 2.543], [5.971, 10.549, 0.552], [7.052, 7.298, 9.008], [2.921, 4.819, 6.436], [10.432, 0.325, 6.743], [5.099, 0.871, 7.756], [10.186, 3.86, 10.307], [7.227, 5.206, 0.336], [2.06, 6.367, 9.442], [7.549, 1.783, 9.762], [10.519, 4.568, 5.602], [7.47, 1.936, 5.881], [3.009, 10.126, 6.341]], "O": [[7.028, 10.424, 9.627], [3.792, 8.266, 6.334], [1.711, 1.421, 1.742], [8.757, 3.245, 9.02], [0.504, 3.78, 1.316], [2.983, 6.194, 7.775], [7.664, 7.072, 2.854], [2.893, 5.808, 0.535], [2.653, 10.334, 3.324], [1.127, 6.179, 2.592], [5.465, 4.644, 1.314], [3.202, 3.302, 0.965], [8.205, 3.542, 1.806], [7.566, 8.824, 7.473], [2.941, 8.228, 9.1], [9.427, 1.652, 0.209], [6.932, 4.97, 4.157], [4.137, 10.174, 0.068], [9.136, 1.273, 2.867], [7.261, 9.67, 4.784], [2.729, 8.187, 1.539], [6.733, 9.291, 2.065], [7.38, 3.693, 6.736], [0.374, 5.388, 9.157], [4.365, 4.548, 9.662], [1.432, 3.68, 7.242], [3.385, 2.057, 3.795], [1.142, 9.679, 6.405], [1.508, 5.343, 5.122], [1.664, 10.274, 10.232], [0.796, 1.189, 4.251], [7.69, 7.142, 5.498], [3.65, 10.42, 8.184], [9.295, 5.269, 7.295], [0.19, 7.294, 7.202], [4.579, 3.839, 7.059], [5.361, 7.483, 8.307], [3.292, 2.33, 8.613], [9.339, 10.654, 8.389], [5.791, 2.362, 8.984], [6.869, 7.213, 0.298], [1.178, 2.655, 9.971], [5.934, 2.503, 4.506], [0.708, 7.182, 0.235], [7.001, 1.433, 1.063], [0.509, 7.767, 4.616], [4.583, 5.904, 5.433], [9.289, 1.364, 5.516], [5.256, 8.263, 4.1], [9.317, 7.235, 9.284], [9.28, 5.606, 0.653], [0.884, 1.207, 7.966], [9.108, 8.269, 0.994], [4.395, 0.725, 5.86], [2.936, 7.286, 4.027], [9.494, 5.74, 4.173], [5.375, 0.2, 3.432], [10.187, 3.379, 4.094], [9.502, 9.15, 5.873], [7.259, 5.318, 9.016], [7.013, 0.621, 7.224]], "Si": [[7.973, 6.18, 4.182], [10.019, 1.81, 4.147], [1.917, 6.903, 1.354], [7.952, 8.677, 5.873], [7.776, 10.313, 8.209], [3.879, 7.523, 7.874], [4.74, 1.369, 4.432], [4.216, 7.369, 4.972], [1.502, 6.591, 4.14], [6.123, 9.519, 3.626], [8.49, 1.929, 1.513], [2.13, 1.078, 3.335], [9.809, 7.052, 0.15], [0.236, 8.435, 6.03], [3.093, 9.84, 9.576], [10.188, 6.287, 8.218], [8.069, 4.322, 8.035], [4.06, 4.599, 0.517], [7.58, 7.949, 1.525], [1.665, 2.804, 0.85], [1.699, 2.524, 8.309], [4.585, 3.353, 8.58]]}}, "structure_relaxed_by_dft": {"cubic_cell_side_angstrom": 10.704, "positions_angstrom": {"Mg": [[0.015, 0.559, 9.685], [6.436, 3.64, 2.797], [5.848, 4.448, 5.7], [2.564, 10.023, 1.396], [9.955, 4.637, 2.545], [5.936, 10.543, 0.562], [7.016, 7.279, 8.991], [2.913, 4.798, 6.399], [10.397, 0.321, 6.742], [5.082, 0.857, 7.749], [10.159, 3.863, 10.297], [7.22, 5.194, 0.342], [2.058, 6.34, 9.414], [7.529, 1.786, 9.739], [10.495, 4.54, 5.604], [7.442, 1.926, 5.869], [2.998, 10.112, 6.317]], "O": [[6.993, 10.394, 9.617], [3.749, 8.241, 6.288], [1.713, 1.401, 1.74], [8.744, 3.236, 9.006], [0.506, 3.761, 1.328], [2.961, 6.17, 7.738], [7.659, 7.059, 2.849], [2.89, 5.791, 0.542], [2.647, 10.299, 3.347], [1.094, 6.167, 2.565], [5.467, 4.633, 1.311], [3.209, 3.282, 0.962], [8.204, 3.538, 1.79], [7.535, 8.794, 7.464], [2.931, 8.197, 9.076], [9.411, 1.629, 0.209], [6.933, 4.945, 4.138], [4.113, 10.163, 0.076], [9.101, 1.253, 2.868], [7.233, 9.652, 4.778], [2.727, 8.18, 1.532], [6.726, 9.28, 2.056], [7.361, 3.676, 6.719], [0.374, 5.364, 9.135], [4.349, 4.547, 9.63], [1.42, 3.667, 7.208], [3.37, 2.066, 3.791], [1.137, 9.666, 6.403], [1.5, 5.318, 5.094], [1.64, 10.24, 10.214], [0.788, 1.19, 4.251], [7.65, 7.114, 5.495], [3.627, 10.389, 8.159], [9.268, 5.255, 7.273], [0.21, 7.263, 7.166], [4.566, 3.818, 7.024], [5.347, 7.471, 8.245], [3.283, 2.324, 8.598], [9.31, 10.611, 8.381], [5.781, 2.358, 8.964], [6.86, 7.2, 0.296], [1.18, 2.663, 9.948], [5.923, 2.502, 4.493], [0.721, 7.171, 0.211], [6.973, 1.444, 1.064], [0.54, 7.779, 4.584], [4.583, 5.885, 5.417], [9.255, 1.353, 5.52], [5.24, 8.243, 4.068], [9.299, 7.229, 9.251], [9.266, 5.598, 0.652], [0.873, 1.199, 7.959], [9.103, 8.266, 0.998], [4.393, 0.725, 5.848], [2.943, 7.216, 3.967], [9.495, 5.747, 4.183], [5.354, 0.212, 3.408], [10.137, 3.372, 4.087], [9.471, 9.114, 5.86], [7.238, 5.304, 8.997], [6.992, 0.619, 7.216]], "Si": [[7.963, 6.166, 4.177], [9.978, 1.799, 4.146], [1.915, 6.896, 1.346], [7.918, 8.65, 5.866], [7.747, 10.278, 8.202], [3.856, 7.502, 7.831], [4.728, 1.373, 4.418], [4.203, 7.343, 4.934], [1.49, 6.567, 4.111], [6.106, 9.504, 3.608], [8.473, 1.917, 1.51], [2.121, 1.074, 3.342], [9.792, 7.045, 0.145], [0.243, 8.418, 6.008], [3.072, 9.81, 9.556], [10.168, 6.272, 8.189], [8.049, 4.31, 8.016], [4.059, 4.59, 0.519], [7.571, 7.939, 1.523], [1.667, 2.791, 0.85], [1.689, 2.518, 8.29], [4.575, 3.348, 8.552]]}}, "run_times": ["melt and quench on the learned potential PET-MAD-S 1.6, 4 runs (100 to 102 atoms): 5,545 to 8,483 s each on 4 vCPUs (AMD EPYC).", "r²SCAN+rVV10 relaxation in VASP, 6 runs (100 to 102 atoms): 176 to 380 s each on 16 vCPUs (AMD EPYC, Intel Xeon).", "r²SCAN response to a field in VASP, 4 runs (100 to 102 atoms): 660 to 956 s each on 16 vCPUs (AMD EPYC).", "r²SCAN+rVV10 force constants in VASP, 4 runs (100 to 102 atoms): 433 to 696 s each on 16 vCPUs (AMD EPYC, Intel Xeon).", "r²SCAN+rVV10 elastic constants in VASP, 6 runs (100 to 102 atoms): 615 to 2,282 s each on 16 vCPUs (AMD EPYC, Intel Xeon).", "HSE06 levels in VASP, 4 runs (100 to 102 atoms): 110 to 140 s each on 16 vCPUs (AMD EPYC, Intel Xeon).", "r²SCAN optical spectrum in VASP, 4 runs (100 to 102 atoms): 346 to 612 s each on 16 vCPUs (AMD EPYC, Intel Xeon).", "melt and quench on the learned potential PET-MAD-S 1.6 (with VASP's single points, to correct its pressure), 2 runs (100 atoms): 5,163 to 6,474 s each on 4 vCPUs (AMD EPYC, Intel Xeon)."]}